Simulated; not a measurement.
{"reaction": "SnMe3Ph → SnMe3 + Ph", "what": "Loss of Ph from trimethyl(phenyl)tin as a radical, in the gas", "ligands": {"Me": "methyl", "Ph": "phenyl"}, "about": "Each species is calculated as one uncharged molecule in vacuum, in its lowest form found, whatever its form in a real solid, liquid or vapour. Molecules are chosen to fill series, and some have never been made.", "series": ["Loss of Ph from MMe3Ph as a radical, in the gas", "Loss of X from SnMe3X as a radical, in the gas", "Loss of Ph from SnPhZ3 as a radical, in the gas"], "method": {"program": "The DFT code, in Gaussian basis sets, with all electrons and scalar relativity (X2C).", "structures": "Shapes, conformers and spins were searched with the learned potential OrbMol-v2. The lowest few of each spin were then relaxed in PBE0-D3(BJ), which also gave the harmonic vibrations. That used x2c-TZVPPall on C and H, and the energies' basis on other atoms.", "energies": "Single points on those structures, each with a search for lower electronic states, in x2c-TZVPPall (quadruple zeta from K on) with added diffuse functions, and with no counterpoise correction. Open shells are unrestricted, and so is a singlet where that lowers it. Each species has the spin that is lowest in ωB97M-V, which is the main method. ωB97M(2) is a double hybrid.", "CCSD(T)": "On restricted Hartree–Fock orbitals, in x2c-TZVPPall, plus MP2's change on going to x2c-QZVPPall with added diffuse functions. Hf to Hg instead have cc-pwCVTZ-PP and cc-pwCVQZ-PP, with core potentials. The valence is correlated, with any shells just under it, and the rest is frozen. It isn't extrapolated to a complete basis.", "thermal_terms": "An ideal gas at 1 bar, of rigid rotors with PBE0-D3(BJ)'s unscaled harmonic vibrations. The entropy of modes under about 100 cm⁻¹ is damped by Grimme's formula. Only one conformer counts, so entropies and free energies of floppy molecules are rough. All the methods share these terms, and the spin–orbit shift.", "charges_and_bond_orders": "Intrinsic charges and spin populations come from the DFT code's own form of intrinsic atomic orbitals, and bond orders are Wiberg–Mayer indices in similar orbitals.", "spin_orbit_coupling": "Its shift is that of self-consistent two-component PBE0, in a triple-zeta basis with spin–orbit core potentials on heavy atoms. A light degenerate radical has its first-order lowering instead, and a free F, Cl or Br atom has its hydride's shift plus that lowering (an atom's from the DFT code's built-in PBE atom)."}, "check_against_measurements": "This reaction counts as unchecked, as the check had too few cases like it. On 36 measured main-group bond enthalpies (nearly all to H, halogens or alkyls, and none of them to Ga or In), ωB97M-V is off by a mean of 10 kJ/mol (3.1%), and passes the marks that were set beforehand.", "check_of_the_search": "Of 139 random reactions that were searched again, with 2.5 times the effort and other random starts, 0 of 263 species and 2 of 32 saddles came out over 4 kJ/mol lower. The largest fall in a barrier was 41 kJ/mol (13%). The reaction enthalpies moved by a mean of 0.1 kJ/mol (0.04%). That leaves out 1 whose repeat hadn't ended.", "products_less_reactants": {"enthalpy_at_298_K_kJ_per_mol": {"ωB97M-V": 334.4, "PBE0-D3(BJ)": 321.1, "r²SCAN-D4": 300.8, "ωB97M(2)": 341.8, "CCSD(T)": 338.2}, "agreement": "The 5 values agree on its sign. They span 41 kJ/mol, or 12% of ωB97M-V's.", "its_parts_kJ_per_mol": {"ωB97M-V electronic energy": 344.6, "spin–orbit shift": -0.3, "PBE0-D3(BJ) zero-point energy": -9.8, "heating to 298 K": -0.2}, "PBE0-D3(BJ)_entropy_at_298_K_J_per_mol_K": 170, "ωB97M-V_Gibbs_energy_at_1_bar_kJ_per_mol": {"298 K": 284, "500 K": 247, "700 K": 211}, "D3(BJ)_dispersion's_part_of_PBE0's_value_kJ_per_mol": 15.2}, "the_broken_bond_in_PBE0-D3(BJ)": {"ligand": "Ph", "distances_Å": {"Sn–C": 2.144}, "bond_order": 0.84, "relaxed_force_constant_N_per_m": 220, "ligand's_intrinsic_charge_e": -0.3, "ligand's_Bader_charge_e": -0.44, "electronic_energy_to_part_the_unrelaxed_fragments_kJ_per_mol": 345, "their_relaxation_afterwards_kJ_per_mol": {"the rest": -2, "the ligand": -13}}, "ceilings_on_the_rate": {"method": "A rough ceiling, as no path was searched: the equilibrium constant, times the rate at which the two products would rejoin if every collision of hard spheres 5 Å across did so, and at most kT/h. A barrier to rejoining, a change of spin or the need to line up makes the real rate lower, perhaps by powers of ten. It's the forward rate alone, in the high-pressure limit, so a small molecule at a reactor's pressure can be far slower, and a surface far faster. The rates aren't checked against measurements, and an error of 10 kJ/mol changes one 8-fold at 300 °C. The methods share their entropies, whose error can be tenfold too, and isn't in the spread.", "200 °C": {"log10_of_the_rate_per_s": {"ωB97M-V": -18.1, "PBE0-D3(BJ)": -16.6, "r²SCAN-D4": -14.4, "ωB97M(2)": -18.9, "CCSD(T)": -18.5}, "spread_across_methods_in_powers_of_ten": 4.5, "in_ωB97M-V": {"set_by": "the products' parting", "ΔH_kJ_per_mol": 333, "log10_of_the_prefactor_of_exp(−ΔH/RT)_per_s": 18.6}}, "300 °C": {"log10_of_the_rate_per_s": {"ωB97M-V": -11.7, "PBE0-D3(BJ)": -10.4, "r²SCAN-D4": -8.6, "ωB97M(2)": -12.3, "CCSD(T)": -12.0}, "spread_across_methods_in_powers_of_ten": 3.7, "in_ωB97M-V": {"set_by": "the products' parting", "ΔH_kJ_per_mol": 331, "log10_of_the_prefactor_of_exp(−ΔH/RT)_per_s": 18.5}}, "400 °C": {"log10_of_the_rate_per_s": {"ωB97M-V": -7.1, "PBE0-D3(BJ)": -6.1, "r²SCAN-D4": -4.5, "ωB97M(2)": -7.7, "CCSD(T)": -7.4}, "spread_across_methods_in_powers_of_ten": 3.2, "in_ωB97M-V": {"set_by": "the products' parting", "ΔH_kJ_per_mol": 330, "log10_of_the_prefactor_of_exp(−ΔH/RT)_per_s": 18.5}}}, "species": [{"species": "SnMe3Ph", "name": "trimethyl(phenyl)tin", "formula": "C9H14Sn", "spin": "singlet", "starts_relaxed": {"by the learned potential": 24, "by DFT, until clearly higher": 1}, "in_PBE0-D3(BJ)": {"bonds_to_the_centre": [{"ligand": "Me", "count": 3, "distances_Å": {"Sn–C": 2.147}, "bond_order": 0.88, "relaxed_force_constant_N_per_m": 212, "ligand's_intrinsic_charge_e": -0.29}, {"ligand": "Ph", "count": 1, "distances_Å": {"Sn–C": 2.144}, "bond_order": 0.84, "relaxed_force_constant_N_per_m": 220, "ligand's_intrinsic_charge_e": -0.3}], "angles_degrees": {"C–Sn–C": [108, 109, 111]}, "centre's_charge_e": {"intrinsic": 1.17, "Bader": 1.62}, "dipole_moment_D": 0.25, "highest_filled_level_eV": -7.08, "orbital_gap_eV": 6.72, "zero_point_energy_kJ_per_mol": 520.5, "entropy_at_298_K_J_per_mol_K": 491, "strongest_harmonic_infrared_bands_[cm⁻¹,km/mol]": [[535, 56], [723, 60], [780, 189], [3060, 36], [3154, 44]], "atoms_Å": "Sn 0.000 0.000 0.000; C -1.952 0.636 -0.629; H -2.716 0.141 -0.031; H -2.112 0.393 -1.680; H -2.054 1.714 -0.501; C 1.489 0.971 -1.202; H 1.351 0.723 -2.255; H 2.485 0.657 -0.892; H 1.414 2.053 -1.086; C 0.180 -2.133 -0.148; H -0.567 -2.621 0.478; H 0.029 -2.449 -1.180; H 1.171 -2.455 0.173; C 0.310 1.886 2.444; C 0.500 2.242 3.772; C 0.679 1.260 4.734; C 0.668 -0.076 4.363; C 0.477 -0.425 3.033; C 0.294 0.548 2.052; H 0.172 2.672 1.708; H 0.508 3.288 4.056; H 0.828 1.535 5.772; H 0.808 -0.848 5.110; H 0.473 -1.477 2.763"}}, {"species": "SnMe3", "name": "trimethyltin", "formula": "C3H9Sn", "spin": "doublet", "⟨S²⟩_in_ωB97M-V": 0.752, "starts_relaxed": {"by the learned potential": 16, "by DFT, until clearly higher": 1}, "in_PBE0-D3(BJ)": {"bonds_to_the_centre": [{"ligand": "Me", "count": 3, "distances_Å": {"Sn–C": 2.164}, "bond_order": 0.91, "relaxed_force_constant_N_per_m": 194, "ligand's_intrinsic_charge_e": -0.28}], "angles_degrees": {"C–Sn–C": [108]}, "centre's_charge_e": {"intrinsic": 0.84, "Bader": 1.14}, "centre's_intrinsic_spin_population": 0.81, "dipole_moment_D": 0.38, "highest_filled_level_eV": -5.3, "orbital_gap_eV": 2.93, "zero_point_energy_kJ_per_mol": 280.2, "entropy_at_298_K_J_per_mol_K": 373, "strongest_harmonic_infrared_bands_[cm⁻¹,km/mol]": [[513, 70], [776, 134], [3052, 39], [3145, 23], [3166, 16]], "atoms_Å": "Sn 0.000 0.000 0.000; C 1.465 -0.328 1.559; H 2.473 -0.183 1.174; H 1.284 0.391 2.361; H 1.377 -1.337 1.961; C -1.965 -0.223 0.880; H -2.063 0.494 1.698; H -2.096 -1.230 1.273; H -2.740 -0.026 0.140; C 0.196 2.050 -0.667; H -0.552 2.279 -1.426; H 0.046 2.709 0.191; H 1.188 2.225 -1.080"}}, {"species": "Ph", "name": "phenyl radical", "formula": "C6H5", "smiles": "[c]1ccccc1", "spin": "doublet", "⟨S²⟩_in_ωB97M-V": 0.759}], "run_times": ["search over shapes, conformers and spins, with the learned potential OrbMol-v2, 3 runs (11 to 24 atoms): 17 to 121 s each on 4 vCPUs (AMD EPYC).", "PBE0-D3(BJ) relaxations and vibrations, in the DFT code (24 atoms): 317 s on 8 vCPUs (AMD EPYC).", "single points in four functionals, with PBE0's charges and bond orders, in the DFT code (24 atoms): 225 s on 8 vCPUs (AMD EPYC).", "PBE0-D3(BJ) relaxations and vibrations, in the DFT code, 2 runs (11 to 13 atoms): 28 to 248 s each on 4 vCPUs (AMD EPYC).", "single points in four functionals, with PBE0's charges and bond orders, in the DFT code, 2 runs (11 to 13 atoms): 41 to 102 s each on 4 vCPUs (AMD EPYC).", "PBE0 single points without and with spin–orbit coupling, in the DFT code (24 atoms): 22 s on 8 vCPUs (AMD EPYC).", "CCSD(T) in a triple-zeta basis, and MP2 in a quadruple-zeta one, in the DFT code (24 atoms): 29 s on one H200.", "PBE0 single points without and with spin–orbit coupling, in the DFT code, 2 runs (11 to 13 atoms): 17 to 35 s each on 4 vCPUs (AMD EPYC).", "CCSD(T) in a triple-zeta basis, and MP2 in a quadruple-zeta one, in the DFT code, 2 runs (11 to 13 atoms): 76 to 183 s each on 16 vCPUs (AMD EPYC).", "PBE0-D3(BJ) single points of the two unrelaxed fragments, in the DFT code (13 atoms): 8 s on 8 vCPUs (AMD EPYC)."]}